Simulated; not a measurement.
{"formula": "ScMgPd4Ga2", "space_group": "R-3m", "property": "plasma frequency and Fermi velocity", "method": {"name": "r²SCAN", "program": "The DFT code and BoltzTraP2 26.3.1", "known_error": "In our tests on 28 metals, its plasma frequencies missed the measured ones by 13% in the median and were mostly too high, most of all in the magnets Fe and FeSn, at 1.7 and 2.6 times the measured."}, "notes": ["BoltzTraP2 interpolated the bands from 512 irreducible k-points. The sums over the Fermi surface are at 300 K, without spin–orbit coupling. The plasma frequency is Drude's, unscreened. All electrons are taken to have one mean free path λ, which isn't calculated. Correlations that make electrons heavier are left out."], "values": {"plasma_frequency_eV": 5.29, "rms_fermi_velocity_1e5_m_per_s": 7.12, "resistivity_times_mean_free_path_1e-16_ohm_m2": 13.0, "lowest_plasma_frequency_eV": 4.6, "highest_plasma_frequency_eV": 5.61, "resistivity_times_mean_free_path_along_best_axis_1e-16_ohm_m2": 11.7, "resistivity_times_mean_free_path_along_worst_axis_1e-16_ohm_m2": 16.9}, "structure": {"cell": {"a": 4.448, "c": 21.598}, "sites": [["Sc", "3a", 0, 0, 0], ["Mg", "3b", 0, 0, 0.5], ["Pd", "6c", 0, 0, 0.1253], ["Pd", "6c", 0, 0, 0.3759], ["Ga", "6c", 0, 0, 0.2495]], "relaxed_in": "r²SCAN", "starting_structure": "a calculated one from the Alexandria database"}, "ground_state": {"method": "r²SCAN", "program": "dft", "energy_above_hull_meV_per_atom": 7, "magnetic_order": "none"}, "notes_on_the_results": {"notes": ["The plasma frequency is 5.61 eV in the ab plane and 4.60 along c, with a root mean square of 5.29. On their own k-mesh, these sums have 0.33 states per eV and atom at the Fermi level.", "The resistivity times λ is 11.7 × 10⁻¹⁶ Ω m² in the ab plane and 16.9 along c, with a harmonic mean of 13.0."]}, "run_times": {"this_property": ["r²SCAN single point with band energies, 2 runs (8 atoms, 392 k-points): 16 s (bands at 88 k-points) and 29 s (bands at 169 k-points) on 4 vCPUs (AMD EPYC).", "r²SCAN single point with band energies, 3 runs (8 atoms, 392 k-points): from 12 s (bands at 512 k-points) to 14 s (bands at 320 k-points) on 16 vCPUs (AMD EPYC), summing to 40 s.", "BoltzTraP2, band interpolation and Boltzmann transport, 3 runs (8 atoms, 5 bands): from 6 s (88 irreducible k-points) to 9 s (512 irreducible k-points) on 4 vCPUs (Intel Xeon), summing to 23 s.", "Together these used 15 vCPU-minutes."]}}